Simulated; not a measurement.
{"reaction": "RhCp(C2H4)2 + H2 → RhH(C2H4)2 + CpH", "what": "Exchange of Cp in (cyclopentadienyl)bis(ethylene)rhodium with H2, in the gas", "ligands": {"Cp": "cyclopentadienyl", "C2H4": "ethylene"}, "about": "Each species is calculated as one uncharged molecule in vacuum, in its lowest form found, whatever its form in a real solid, liquid or vapour. Molecules are chosen to fill series, and some have never been made.", "series": ["Exchange of Cp in MCp(C2H4)2 with H2, in the gas", "Exchange of X in Rh(C2H4)2X with H2, in the gas"], "method": {"program": "The DFT code, in Gaussian basis sets, with all electrons and scalar relativity (X2C).", "structures": "Shapes, conformers and spins were searched with the learned potential OrbMol-v2. The lowest few of each spin were then relaxed in PBE0-D3(BJ), which also gave the harmonic vibrations. That used x2c-TZVPPall on C and H, and the energies' basis on other atoms.", "energies": "Single points on those structures, each with a search for lower electronic states, in x2c-TZVPPall (quadruple zeta from K on) with added diffuse functions, and with no counterpoise correction. Open shells are unrestricted, and so is a singlet where that lowers it. Each species has the spin that is lowest in ωB97M-V, which is the main method. ωB97M(2) is a double hybrid. Its second-order term can fail badly for a partly filled d shell, above all in the first row.", "CCSD(T)": "On restricted Hartree–Fock orbitals, in x2c-TZVPPall, plus MP2's change on going to x2c-QZVPPall with added diffuse functions. Hf to Hg instead have cc-pwCVTZ-PP and cc-pwCVQZ-PP, with core potentials. The valence is correlated, with any shells just under it, and the rest is frozen. It isn't extrapolated to a complete basis.", "thermal_terms": "An ideal gas at 1 bar, of rigid rotors with PBE0-D3(BJ)'s unscaled harmonic vibrations. The entropy of modes under about 100 cm⁻¹ is damped by Grimme's formula. Only one conformer counts, so entropies and free energies of floppy molecules are rough. All the methods share these terms, and the spin–orbit shift.", "charges_and_bond_orders": "Intrinsic charges and spin populations come from the DFT code's own form of intrinsic atomic orbitals, and bond orders are Wiberg–Mayer indices in similar orbitals.", "spin_orbit_coupling": "Its shift is that of self-consistent two-component PBE0, in a triple-zeta basis with spin–orbit core potentials on heavy atoms. A light degenerate radical has its first-order lowering instead, and a free F, Cl or Br atom has its hydride's shift plus that lowering (an atom's from the DFT code's built-in PBE atom)."}, "check_against_measurements": "This reaction counts as unchecked, as the check had too few cases like it. On 30 measured exchange enthalpies (nearly all the mean, per ligand, of replacing all of a centre's halides, methyls or hydrides with HF or water), ωB97M-V is off by a mean of 5 kJ/mol (11%), and passes the marks that were set beforehand.", "check_of_the_search": "Of 139 random reactions that were searched again, with 2.5 times the effort and other random starts, 0 of 263 species and 2 of 32 saddles came out over 4 kJ/mol lower. The largest fall in a barrier was 41 kJ/mol (13%). The reaction enthalpies moved by a mean of 0.1 kJ/mol (0.04%). That leaves out 1 whose repeat hadn't ended.", "doubts": ["Some of these results are doubtful; see the notes after them."], "products_less_reactants": {"enthalpy_at_298_K_kJ_per_mol": {"ωB97M-V": 166.3, "PBE0-D3(BJ)": 162.2, "r²SCAN-D4": 166.7, "ωB97M(2)": 202.6, "CCSD(T)": 182.1}, "agreement": "The 5 values agree on its sign. They span 40 kJ/mol, or 24% of ωB97M-V's.", "its_parts_kJ_per_mol": {"ωB97M-V electronic energy": 160.1, "spin–orbit shift": -0.1, "PBE0-D3(BJ) zero-point energy": 10.6, "heating to 298 K": -4.2}, "PBE0-D3(BJ)_entropy_at_298_K_J_per_mol_K": 62, "ωB97M-V_Gibbs_energy_at_1_bar_kJ_per_mol": {"298 K": 148, "500 K": 135, "700 K": 124}, "D3(BJ)_dispersion's_part_of_PBE0's_value_kJ_per_mol": 19.2}, "barrier": {"path": "One step, in the reactant's spin, in which one molecule of the co-reactant binds to the centre, and passes a hydrogen to the leaving ligand's donor atom. No other mechanism was searched, and one may be faster. Oxidative addition followed by reductive elimination, a common path on a centre with d electrons to spare, wasn't searched.", "search": "It's the lowest found in 32 tries with the learned potential OrbMol-v2, refined in PBE0-D3(BJ). It was followed downhill to both sides in PBE0-D3(BJ) too.", "check_against_measurements": "This kind of step is unchecked, as the check had no such case. A check on 9 measured activation energies (of β-hydride elimination from alkyls of B, Al and Ga, and of the decay of SiH4, Si2H6 and GeH4) missed its marks, as only 5 gave a saddle in PBE0. With ωB97M-V added for such saddles, 9 of the same cases give one, and ωB97M-V is off by a mean of 10 kJ/mol (6.3%), and most on Si2H6, whose saddle lies under its products. Its changes between like molecules are 83% off, and too few are clear for a verdict.", "from_the_separate_reactants_to_the_saddle_without_tunnelling": {"enthalpy_at_298_K_kJ_per_mol": {"ωB97M-V": 170.6, "PBE0-D3(BJ)": 152.3, "r²SCAN-D4": 145.4, "ωB97M(2)": 180.9, "CCSD(T)": 174.8}, "agreement": "The 5 values agree on its sign. They span 36 kJ/mol, or 21% of ωB97M-V's.", "its_parts_kJ_per_mol": {"ωB97M-V electronic energy": 170.9, "spin–orbit shift": 0.0, "PBE0-D3(BJ) zero-point energy": 6.0, "heating to 298 K": -6.3}, "PBE0-D3(BJ)_entropy_at_298_K_J_per_mol_K": -120, "ωB97M-V_Gibbs_energy_at_1_bar_kJ_per_mol": {"298 K": 206, "500 K": 232, "700 K": 258}, "D3(BJ)_dispersion's_part_of_PBE0's_value_kJ_per_mol": -4.5}, "saddle_in_PBE0-D3(BJ)": {"imaginary_wavenumber_cm⁻¹": 1099, "breaking": [{"bond": "H–H", "length_Å": 1.205, "order": 0.26}, {"bond": "Rh–C", "length_Å": 2.71, "order": 0.07}], "forming": [{"bond": "C–H", "length_Å": 1.444, "order": 0.43}, {"bond": "Rh–H", "length_Å": 1.613, "order": 0.49}], "moving_hydrogen's_intrinsic_charge_e": 0.13, "centre's_intrinsic_charge_e": 0.54, "atoms_Å": "Rh 0.000 0.000 0.000; C 1.381 -2.081 1.053; C 2.234 -2.601 0.031; C 2.849 -1.539 -0.590; C 2.525 -0.335 0.093; C 1.700 -0.652 1.186; H 0.916 -2.661 1.838; H 2.216 -3.622 -0.323; H 3.456 -1.596 -1.482; H 2.967 0.631 -0.102; H 1.619 -0.101 2.112; C -1.153 0.911 -1.538; C -1.965 0.036 -0.818; H -1.242 1.981 -1.386; H -0.737 0.621 -2.495; H -2.197 -0.945 -1.214; H -2.693 0.419 -0.112; C 0.192 1.962 0.958; C -0.755 1.234 1.644; H -0.103 2.738 0.263; H 1.213 2.028 1.315; H -1.810 1.426 1.500; H -0.506 0.706 2.558; H 0.121 -1.273 -0.983; H 0.352 -1.784 0.084"}}, "rates": {"method": "Transition-state theory for this one path, with no tunnelling or recrossing, for a free precursor molecule in 100 Pa of the co-reactant. It's capped where the step or its reverse would outrun the collisions of hard spheres 5 Å across. Oxidative addition followed by reductive elimination, a common path on a centre with d electrons to spare, wasn't searched. It's the forward rate alone, in the high-pressure limit, so a small molecule at a reactor's pressure can be far slower, and a surface far faster. The rates aren't checked against measurements, and an error of 10 kJ/mol changes one 8-fold at 300 °C. The methods share their entropies, whose error can be tenfold too, and isn't in the spread.", "200 °C": {"log10_of_the_rate_per_s": {"ωB97M-V": -15.2, "PBE0-D3(BJ)": -13.2, "r²SCAN-D4": -12.4, "ωB97M(2)": -16.3, "CCSD(T)": -15.7}, "spread_across_methods_in_powers_of_ten": 3.9, "in_ωB97M-V": {"set_by": "the saddle", "ΔH_kJ_per_mol": 168, "log10_of_the_prefactor_of_exp(−ΔH/RT)_per_s": 3.4}}, "300 °C": {"log10_of_the_rate_per_s": {"ωB97M-V": -11.9, "PBE0-D3(BJ)": -10.2, "r²SCAN-D4": -9.6, "ωB97M(2)": -12.8, "CCSD(T)": -12.3}, "spread_across_methods_in_powers_of_ten": 3.2, "in_ωB97M-V": {"set_by": "the saddle", "ΔH_kJ_per_mol": 168, "log10_of_the_prefactor_of_exp(−ΔH/RT)_per_s": 3.4}}, "400 °C": {"log10_of_the_rate_per_s": {"ωB97M-V": -9.6, "PBE0-D3(BJ)": -8.2, "r²SCAN-D4": -7.6, "ωB97M(2)": -10.4, "CCSD(T)": -9.9}, "spread_across_methods_in_powers_of_ten": 2.8, "in_ωB97M-V": {"set_by": "the saddle", "ΔH_kJ_per_mol": 167, "log10_of_the_prefactor_of_exp(−ΔH/RT)_per_s": 3.4}}}, "species": [{"species": "RhCp(C2H4)2", "name": "(cyclopentadienyl)bis(ethylene)rhodium", "formula": "C9H13Rh", "spin": "singlet", "spins_tried": ["singlet", "triplet"], "starts_relaxed": {"by the learned potential": 38, "by DFT, until clearly higher": 2}, "in_PBE0-D3(BJ)": {"bonds_to_the_centre": [{"ligand": "Cp", "count": 1, "binds": "by 5 of its 5 possible donor atoms", "distances_Å": {"Rh–C": [2.208, 2.216, 2.241, 2.269, 2.271]}, "sum_of_those_bonds'_orders": 1.09, "ligand's_intrinsic_charge_e": -0.35}, {"ligand": "C2H4", "count": 2, "binds": "by 2 of its 2 possible donor atoms", "distances_Å": {"Rh–C": [2.106, 2.109]}, "sum_of_those_bonds'_orders": 1.07, "ligand's_intrinsic_charge_e": -0.2}], "angles_degrees": {"C2H4–Rh–C2H4": [95], "C2H4–Rh–Cp": [133]}, "centre's_charge_e": {"intrinsic": 0.76, "Bader": 0.51}, "dipole_moment_D": 0.77, "highest_filled_level_eV": -5.74, "orbital_gap_eV": 5.27, "zero_point_energy_kJ_per_mol": 507.7, "entropy_at_298_K_J_per_mol_K": 428, "strongest_harmonic_infrared_bands_[cm⁻¹,km/mol]": [[807, 67], [1228, 26], [1243, 32], [3133, 48], [3230, 46]], "atoms_Å": "Rh 0.000 0.000 0.000; C 0.162 -2.210 0.018; C 1.187 -1.735 -0.859; C 2.063 -0.938 -0.106; C 1.582 -0.912 1.240; C 0.438 -1.749 1.330; H -0.655 -2.857 -0.267; H 1.258 -1.938 -1.916; H 2.931 -0.417 -0.478; H 2.049 -0.389 2.061; H -0.125 -1.972 2.221; C -1.273 0.406 -1.632; C -2.045 0.112 -0.493; H -1.206 1.424 -1.995; H -1.131 -0.348 -2.399; H -2.501 -0.866 -0.383; H -2.571 0.905 0.025; C 0.516 2.044 0.012; C -0.261 1.746 1.147; H 0.087 2.608 -0.807; H 1.592 2.146 0.104; H -1.290 2.077 1.202; H 0.216 1.623 2.114"}}, {"species": "H2", "name": "hydrogen", "formula": "H2", "smiles": "[H][H]", "spin": "singlet"}, {"species": "RhH(C2H4)2", "name": "bis(ethylene)hydridorhodium", "formula": "C4H9Rh", "spin": "singlet", "spins_tried": ["singlet", "triplet"], "starts_relaxed": {"by the learned potential": 38, "by DFT, until clearly higher": 3}, "in_PBE0-D3(BJ)": {"bonds_to_the_centre": [{"ligand": "H", "count": 1, "distances_Å": {"Rh–H": 1.5}, "bond_order": 0.91, "relaxed_force_constant_N_per_m": 308, "ligand's_intrinsic_charge_e": 0.0}, {"ligand": "C2H4", "count": 2, "binds": "by 2 of its 2 possible donor atoms", "distances_Å": {"Rh–C": [2.105, 2.126]}, "sum_of_those_bonds'_orders": 1.03, "ligand's_intrinsic_charge_e": -0.21}], "angles_degrees": {"C2H4–Rh–C2H4": [140], "C2H4–Rh–H": [90]}, "centre's_charge_e": {"intrinsic": 0.42, "Bader": 0.34}, "dipole_moment_D": 0.97, "highest_filled_level_eV": -6.51, "orbital_gap_eV": 4.97, "zero_point_energy_kJ_per_mol": 301.0, "entropy_at_298_K_J_per_mol_K": 348, "strongest_harmonic_infrared_bands_[cm⁻¹,km/mol]": [[368, 41], [456, 25], [1242, 88], [2293, 39], [3109, 29]], "atoms_Å": "Rh 0.000 0.000 0.000; H -1.224 0.590 -0.636; C 0.678 -0.703 -1.889; C 1.114 0.609 -1.679; H 1.371 -1.530 -1.757; H -0.150 -0.901 -2.561; H 0.630 1.443 -2.175; H 2.137 0.807 -1.368; C 0.136 1.709 1.222; C -0.593 0.731 1.906; H 1.181 1.887 1.464; H -0.363 2.551 0.754; H -0.117 0.157 2.697; H -1.673 0.809 1.983"}}, {"species": "CpH", "name": "cyclopentadiene", "formula": "C5H6", "smiles": "C1=CCC=C1", "spin": "singlet"}], "notes_on_the_results": {"doubts": ["The reaction energy by ωB97M(2) lies 36 kJ/mol outside the range of ωB97M-V, PBE0-D3(BJ) and r²SCAN-D4. Either side may be wrong, as where one determinant describes a species badly."]}, "run_times": ["search over shapes, conformers and spins, with the learned potential OrbMol-v2, 4 runs (2 to 23 atoms): 10 to 144 s each on 4 vCPUs (AMD EPYC, Intel Xeon).", "PBE0-D3(BJ) relaxations and vibrations, in the DFT code (23 atoms): 354 s on 8 vCPUs (AMD EPYC).", "single points in four functionals, with PBE0's charges and bond orders, in the DFT code (23 atoms): 623 s on 8 vCPUs (AMD EPYC).", "PBE0-D3(BJ) relaxations and vibrations, in the DFT code, 3 runs (2 to 14 atoms): 3 to 204 s each on 4 vCPUs (AMD EPYC).", "single points in four functionals, with PBE0's charges and bond orders, in the DFT code, 3 runs (2 to 14 atoms): 10 to 247 s each on 4 vCPUs (AMD EPYC).", "PBE0 single points without and with spin–orbit coupling, in the DFT code, 2 runs (23 to 25 atoms): 22 to 34 s each on 8 vCPUs (AMD EPYC, Intel Xeon).", "CCSD(T) in a triple-zeta basis, and MP2 in a quadruple-zeta one, in the DFT code, 2 runs (23 to 25 atoms): 28 to 42 s each on one H200.", "PBE0 single points without and with spin–orbit coupling, in the DFT code, 3 runs (2 to 14 atoms): 3 to 14 s each on 4 vCPUs (AMD EPYC).", "CCSD(T) in a triple-zeta basis, and MP2 in a quadruple-zeta one, in the DFT code (2 atoms): 3 s on 4 vCPUs (AMD EPYC).", "CCSD(T) in a triple-zeta basis, and MP2 in a quadruple-zeta one, in the DFT code (14 atoms): 92 s on 16 vCPUs (AMD EPYC).", "CCSD(T) in a triple-zeta basis, and MP2 in a quadruple-zeta one, in the DFT code (11 atoms): 24 s on 8 vCPUs (AMD EPYC).", "search for the saddle point, with the learned potential OrbMol-v2 (25 atoms): 829 s on 4 vCPUs (AMD EPYC).", "PBE0-D3(BJ) saddle search and vibrations, in the DFT code (25 atoms): 331 s on 16 vCPUs (AMD EPYC).", "single points in four functionals, with PBE0's charges and bond orders, in the DFT code (25 atoms): 127 s on 16 vCPUs (AMD EPYC)."]}